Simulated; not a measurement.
{"formula": "AgBO2", "space_group": "I-42d", "property": "band gap under pressure", "method": {"name": "r²SCAN, from cells of slightly less and more volume with the shape and atoms relaxed, at 0 K", "program": "dft", "known_error": "In our tests of r²SCAN on nine mostly stiff crystals without moments, the gap's dE/d ln V was on average 1.0 eV from the measured one and its dE/dP 7 meV per GPa, though a soft crystal's error per GPa can be many times that."}, "notes": ["The remaining notes are on the crystal's structure and ground state.", "r²SCAN puts Cu's and Ag's filled d levels too high, so such a compound's gap is typically 0.8 to 1.5 eV too narrow, and can close."], "caution": "The crystal's structure or ground state is in some doubt; see the notes after the results.", "structure": {"cell": {"a": 4.671, "c": 6.761}, "sites": [["Ag", "4a", 0, 0, 0], ["B", "4b", 0, 0, 0.5], ["O", "8d", 0.4108, 0.25, 0.125]], "relaxed_in": "r²SCAN", "starting_structure": "a guess, made by putting other elements into a known structure and scaling its cell"}, "values": {"gap_slope_with_pressure_meV_per_GPa": 9.9, "gap_slope_with_log_volume_eV": -2.07, "least_direct_gap_slope_with_log_volume_eV": -2.34, "hydrostatic_bulk_modulus_GPa": 209}, "ground_state": {"method": "r²SCAN", "program": "dft", "energy_above_hull_meV_per_atom": 133, "band_gap_eV": 1.73, "magnetic_order": "none"}, "notes_on_the_results": {"notes": ["With 2% less and more volume (steps of 0.02 in ln V), and the shape and atoms relaxed, the pressure changes by +4.36 and −4.00 GPa, which is a bulk modulus of 209 GPa. Each 1% of volume changes a by 0.30% and c by 0.40%.", "The r²SCAN gap changes by +42 meV when squeezed and by −41 meV when stretched, so dE/d ln V is −2.07 eV and dE/dP is 9.9 meV per GPa.", "The least direct gap changes by +48 meV when squeezed and by −46 meV when stretched, so its dE/d ln V is −2.34 eV and its dE/dP is 11.2 meV per GPa.", "The remaining notes are on the crystal's structure and ground state.", "The crystal's relaxation moved far from the starting structure.", "Another structure of this formula, one from the Materials Project in space group Pbcn, lies 133 meV per atom below the crystal."]}, "run_times": {"this_property": ["r²SCAN relaxation in a fixed cell, 5 runs (8 atoms, 8×8×8 k-mesh): from 11 s (1 step) to 19 s (3 steps) on 4 vCPUs (AMD EPYC), summing to 73 s.", "r²SCAN single point with band energies, 3 runs (8 atoms, 5×5×5 k-mesh): from 8 s (bands at 51 k-points) to 8 s (bands at 36 k-points) on 4 vCPUs (AMD EPYC), summing to 24 s.", "Together these used 6.5 vCPU-minutes."]}}